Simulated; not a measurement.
{"formula": "Mg2Pt3O8", "space_group": "R-3m", "property": "orbital make-up of the electronic states", "method": {"name": "r²SCAN, with Löwdin's projections of the states", "program": "our DFT code", "known_error": "In our tests on 61 crystals, our DFT code and VASP agreed within 0.05 eV on a centre and 1 point on a share nine times in ten, but another choice of orbitals often changes a share by 10 to 60% of itself, and typically moves a centre by 0.1 eV, or by 0.3 for an early metal's d and 0.7 for a metal's p."}, "notes": ["Our DFT code projects the states on free atoms' orbitals, made orthogonal by Löwdin's method, and our own script averages over energy, so counts and shares are approximate.", "A shell's centre is the mean energy of the middle 80% of its filled states, over all its element's atoms, and its marks are the means around their 10% and 90% points. Its count includes its share of the bonds, so a formally empty shell has one too.", "What a shell has below the lowest energy that is counted, as in the 2s bands of N, O and F, is left out, so its count can be short.", "Energies are from the valence-band top, and states are counted down to −12 eV. A shell may have gaps between its marks, so its centre is a mean and needn't be a level. Weight in a distant band can pull a mark far out, and the centre too.", "The shares of the highest filled and the lowest empty state are means over any states that are degenerate with them. Those within 0.3 eV can differ, since a flatter band nearby can outweigh that state.", "The rest of the states lies in shells that aren't named, such as most elements' outer s, or in no orbital, as between the atoms. Most metals' empty p shells aren't projected on, so their neighbours' counts and shares take in part of that weight.", "These states are calculated without spin–orbit coupling, which would split Pt 5d.", "The remaining notes are on the crystal's structure and ground state.", "In our tests on compounds of Rh, Ir, Pd, Pt or Au with oxygen or a halogen, the gap in r²SCAN was typically 30 to 50% narrower than HSE06's, which may itself be too wide."], "values": {"filled_shells": {"Pt 5d": {"electrons_per_atom": 7.6, "centre_eV": -3.63, "lower_mark_eV": -7.0, "upper_mark_eV": -0.6}, "O 2p": {"electrons_per_atom": 5.0, "centre_eV": -3.78, "lower_mark_eV": -6.7, "upper_mark_eV": -0.8}}, "shares_within_0.3_eV_of_the_valence_band_top_percent": {"O 2p": 49, "Pt 5d": 46, "the rest": 4}, "shares_within_0.3_eV_of_the_conduction_band_bottom_percent": {"Pt 5d": 51, "O 2p": 34, "the rest": 14}, "shares_of_the_highest_filled_state_percent": {"O 2p": 51, "Pt 5d": 45, "the rest": 3}, "shares_of_the_lowest_empty_state_percent": {"Pt 5d": 52, "O 2p": 32, "the rest": 16}}, "structure": {"cell": {"a": 6.018, "c": 14.593}, "sites": [["Mg", "6c", 0, 0, 0.353], ["Pt", "9d", 0.5, 0, 0.5], ["O", "6c", 0, 0, 0.0983], ["O", "18h", 0.1521, 0.8479, 0.2457]], "relaxed_in": "r²SCAN", "starting_structure": "a calculated one, made by putting other elements into a structure from the Materials Project or the Crystallography Open Database and relaxing it with the learned potential PET-OMat"}, "ground_state": {"method": "r²SCAN", "program": "our DFT code", "energy_above_hull_meV_per_atom": 27, "magnetic_order": "none"}, "run_times": {"this_property": ["Our DFT code, r²SCAN single point with density of states (13 atoms, 5×5×5 k-mesh, 12×12×12 k-mesh for the density of states): 13 s on 16 vCPUs (AMD EPYC)."]}}